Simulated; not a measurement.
{"formula": "Sr3CaMn2FeO10", "space_group": "I4mm", "property": "Bader charges", "method": {"name": "r²SCAN+U (U = 1.7 eV on Mn and 2.5 eV on Fe), with Bader's analysis of the density", "program": "our DFT code", "known_error": "In our tests on over 100 crystals, our DFT code's and VASP's mean charges of an element differed by 0.01 e in the median, and by about 0.3 e at most, in perchlorates, where our DFT code's match a calculation with all the electrons."}, "notes": ["Sites are numbered by element in the order of the structure's list, and are given only where an element's atoms differ by 0.05 e or more.", "A Bader charge is not an oxidation state: in a salt it's usually smaller, and in an alloy it also counts how the atoms share the space.", "Our own script averages the atoms' charges, and gives any maximum of the density on a bond between two like atoms of a non-metal or metalloid to those atoms.", "Electrons between the atoms, as in an electride, count as an atom's unless the density has a maximum there.", "The remaining notes are on the crystal's structure and ground state.", "r²SCAN+U can choose the wrong magnetic order, or give one to a crystal that really has none."], "caution": "The crystal's structure or ground state is in some doubt; see the notes after the results.", "structure": {"cell": {"a": 3.802, "c": 27.574}, "sites": [["Sr", "2a", 0, 0, 0], ["Sr", "2a", 0, 0, 0.134], ["Sr", "2a", 0, 0, 0.4023], ["Ca", "2a", 0, 0, 0.2701], ["Mn", "2a", 0, 0, 0.5624], ["Mn", "2a", 0, 0, 0.8401], ["Fe", "2a", 0, 0, 0.7032], ["O", "2a", 0, 0, 0.4935], ["O", "2a", 0, 0, 0.6334], ["O", "2a", 0, 0, 0.7714], ["O", "2a", 0, 0, 0.909], ["O", "4b", 0, 0.5, 0.0639], ["O", "4b", 0, 0.5, 0.2044], ["O", "4b", 0, 0.5, 0.3377]], "relaxed_in": "r²SCAN+U (U = 1.7 eV on Mn and 2.5 eV on Fe)", "starting_structure": "a calculated one from the Materials Project"}, "values": {"mean_charges_e": {"Sr": 1.6, "Ca": 1.64, "Mn": 2.0, "Fe": 1.98, "O": -1.24}, "charges_of_unlike_sites_e": {"O1": -1.31, "O2": -1.23, "O3": -1.2, "O4": -1.32, "O5": -1.24, "O6": -1.2, "O7": -1.24}, "mean_basin_volumes_Å3": {"Sr": 15.5, "Ca": 11.6, "Mn": 6.5, "Fe": 6.5, "O": 12.2}}, "ground_state": {"method": "r²SCAN+U", "program": "our DFT code", "energy_above_hull_meV_per_atom": 41, "magnetic_order": "ferromagnetic", "kind_of_order_is_decided_in_this_method": false}, "notes_on_the_results": {"notes": ["The remaining notes are on the crystal's structure and ground state.", "Another structure of this formula, one from the Materials Project in space group I4mm too but with its atoms arranged differently, lies 13 meV per atom below the crystal.", "The magnetic order is undecided, since the lowest states are too close to rank with confidence.", "The Fe ions lie on a symmetry axis and, by a rough count from the net moment, may have their d level partly filled, and no run started from a Jahn–Teller distortion that alternates from ion to ion. So r²SCAN+U could have missed a gap that needs such a distortion, or an order of the orbitals or charges.", "The crystal comes out as a metal with its U, which suits insulators: a U favours moments, and an order of charges or orbitals that would open a gap can be missed."]}, "run_times": {"this_property": ["Our DFT code, r²SCAN+U single point with Bader charges (17 atoms, 648 k-points, spin-polarised): 2.2 min on 16 vCPUs (Intel Xeon)."]}}